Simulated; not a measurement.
{"formula": "C14H16N2O2S4", "space_group": "P2_1/c", "property": "Bader charges", "method": {"name": "r²SCAN+rVV10, with Bader's analysis of the density", "program": "our DFT code", "known_error": "In our tests on over 100 crystals, our DFT code's and VASP's mean charges of an element differed by 0.01 e in the median, and by about 0.3 e at most, in perchlorates, where our DFT code's match a calculation with all the electrons."}, "notes": ["Sites are numbered by element in the order of the structure's list, and are given only where an element's atoms differ by 0.05 e or more.", "A Bader charge is not an oxidation state: in a salt it's usually smaller, and in an alloy it also counts how the atoms share the space.", "Our own script averages the atoms' charges, and gives any maximum of the density on a bond between two like atoms of a non-metal or metalloid to those atoms.", "The remaining notes are on the crystal's structure and ground state.", "In a crystal of molecules, the gap in r²SCAN+rVV10 was typically 35 to 45% narrower than by G₀W₀ in our tests."], "caution": "The crystal's structure or ground state is in some doubt; see the notes after the results.", "structure": {"cell": {"a": 4.996, "b": 8.183, "c": 19.155, "beta": 98.01}, "sites": [["C", "4e", -0.0215, 0.1349, 0.2352], ["C", "4e", 0.0581, 0.116, 0.4141], ["C", "4e", 0.0711, 0.0024, 0.47], ["C", "4e", 0.16, 0.0591, 0.93], ["C", "4e", 0.2348, 0.0588, 0.368], ["C", "4e", 0.3568, 0.584, 0.8977], ["C", "4e", 0.4457, 0.1864, 0.6278], ["H", "4e", 0.0159, 0.1724, 0.1828], ["H", "4e", -0.0965, 0.4904, 0.7325], ["H", "4e", 0.0681, 0.5617, 0.4279], ["H", "4e", 0.1653, 0.7167, 0.245], ["H", "4e", 0.258, 0.0863, 0.9831], ["H", "4e", 0.2966, 0.7128, 0.9912], ["H", "4e", 0.302, 0.0678, 0.8919], ["H", "4e", 0.3882, 0.147, 0.6789], ["O", "4e", 0.3459, 0.1923, 0.0966], ["N", "4e", 0.2538, 0.6145, 0.9589], ["S", "4e", 0.1204, 0.6991, 0.5943], ["S", "4e", 0.3055, 0.1465, 0.2895]], "relaxed_in": "r²SCAN+rVV10", "starting_structure": "a measured one from the Crystallography Open Database"}, "values": {"mean_charges_e": {"C": 0.19, "H": 0.12, "O": -1.19, "N": -1.33, "S": 0.1}, "charges_of_unlike_sites_e": {"C1": -0.14, "C2": -0.14, "C3": 0.49, "C4": -0.15, "C5": -0.15, "C6": 0.4, "C7": 1.0, "H1": 0.07, "H2": 0.06, "H3": 0.08, "H4": 0.07, "H5": 0.08, "H6": 0.49, "H7": 0.07, "H8": 0.06}, "mean_basin_volumes_Å3": {"C": 9.5, "H": 5.7, "O": 17.9, "N": 12.9, "S": 25.3}}, "ground_state": {"method": "r²SCAN+rVV10", "program": "our DFT code", "energy_above_hull_meV_per_atom": 204, "magnetic_order": "none"}, "notes_on_the_results": {"notes": ["The remaining notes are on the crystal's structure and ground state.", "The crystal's relaxation moved far from the starting structure.", "Its volume ends 7% smaller than in the measured structure from which it began. The calculation leaves out thermal and zero-point expansion."]}, "run_times": {"this_property": ["Our DFT code, r²SCAN+rVV10 single point with Bader charges (76 atoms, 56 k-points): 75 s on 16 vCPUs (Intel Xeon)."]}}